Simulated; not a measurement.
{"formula": "Ca3Cu4Al4", "space_group": "I-43m", "property": "relaxed structure and formation energy", "method": {"name": "r²SCAN", "program": "dft", "known_error": "On alloys and other crystals with few anions or none in our tests, it missed measured formation enthalpies by 0.05 eV per atom and volumes by 1.5% on average. Its competing phases and elements may have used any of our builds. Put on one zero, their energies agreed within 0.13 meV per atom in nine of ten, but about one magnetic run in fifty ended in another state."}, "notes": ["A learned potential took the relaxation's first steps, and DFT finished it. No distortion of lower symmetry was looked for, except any that an order of spins or orbitals brings, so the crystal may be unstable against one.", "The hull is built from a list of measured and predicted phases of these elements, in the same method. Most of those were relaxed by a learned potential and then loosely by DFT, which in a few left the potential's cell as it was.", "In our tests the cohesive energies of 22 transition metals missed by 0.4 eV per atom on average, and a compound carries its elements' errors in proportion.", "The states at the Fermi level are averaged over about 0.1 eV.", "The formation energy is relative to fcc Ca, fcc Cu and fcc Al.", "Our list of phases has no other structure of this formula, so none was compared."], "values": {"formation_energy_eV_per_atom": -0.251, "energy_above_hull_meV_per_atom": 64, "cohesive_energy_eV_per_atom": 3.54, "band_gap_eV": 0.0, "states_at_fermi_level_per_eV_per_atom": 0.67, "unenhanced_sommerfeld_coefficient_mJ_per_K2_per_mol_of_atoms": 1.59, "density_g_per_cm3": 3.65, "volume_Å3_per_atom": 19.94, "magnetic_order": "none", "dimensions_of_bonding": 3, "is_polar": false, "nearest_neighbours_Å": {"Cu–Al": 2.38, "Ca–Cu": 3.12}, "neighbours": {"Ca": "8 Cu (4 at 3.12 and 4 at 3.64 Å), 4 Al at 3.14 Å and 4 Ca at 3.80 Å", "Cu": "4 Al (1 at 2.38 and 3 at 2.51 Å) and 6 Ca (3 at 3.12 and 3 at 3.64 Å)", "Al": "4 Cu (1 at 2.38 and 3 at 2.51 Å), 3 Al at 2.80 Å and 3 Ca at 3.14 Å"}, "lowest_mixture_of_other_formulas": [{"formula": "CaCuAl2", "space_group": "Cmcm", "share_of_atoms": 0.485, "formation_energy_eV_per_atom": -0.362, "structure_is_by_analogy": true}, {"formula": "Ca3Cu4Al2", "space_group": "C2/m", "share_of_atoms": 0.273, "formation_energy_eV_per_atom": -0.261, "structure_is_from": "Alexandria"}, {"formula": "CaCu2Al", "space_group": "P6_3/mmc", "share_of_atoms": 0.242, "formation_energy_eV_per_atom": -0.279, "structure_is_from": "Alexandria"}], "energy_above_that_mixture_meV_per_atom": 64}, "structure": {"cell": {"a": 7.598}, "sites": [["Ca", "6b", 0, 0.5, 0.5], ["Cu", "8c", 0.189, 0.189, 0.189], ["Al", "8c", 0.3697, 0.3697, 0.3697]], "relaxed_in": "r²SCAN", "before_relaxation": {"source": "a calculated one from the Alexandria database", "space_group": "I-43m", "cell": {"a": 7.652}, "sites": [["Ca", "6b", 0, 0.5, 0.5], ["Cu", "8c", 0.1889, 0.1889, 0.1889], ["Al", "8c", 0.3695, 0.3695, 0.3695]]}}, "notes_on_the_results": {"notes": ["No lower state came from starting with parallel or opposed spins."]}, "run_times": {"relaxation_and_ground_state": ["The learned potential PET-MAD, first guess at the structure, which DFT may not use (11 atoms): 10 s on 4 vCPUs (Intel Xeon).", "r²SCAN single point, 8 runs: from 9 s (11 atoms, 6×6×6 k-mesh, light settings) to 21 s (11 atoms, 6×6×6 k-mesh, spin-polarised, light settings) on 4 vCPUs (AMD EPYC), summing to 1.8 min.", "r²SCAN single point (22 atoms, 108 k-points, spin-polarised, light settings): 17 s on 16 vCPUs (AMD EPYC).", "r²SCAN relaxation (11 atoms, 6×6×6 k-mesh, 4 steps): 13 s on 4 vCPUs (AMD EPYC).", "r²SCAN single point with band energies (11 atoms, 6×6×6 k-mesh, bands at 50 k-points): 20 s on 4 vCPUs (AMD EPYC).", "Together these used 15 vCPU-minutes."]}}